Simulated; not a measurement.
{"material": "amorphous Y₀.₈Zr₀.₂O₁.₆ on GaSb", "family": "amorphous insulators on silicon, germanium and other cubic channels", "design": {"channel": "GaSb", "host": "Y", "guest": "Zr", "share": 0.2, "nitrogen": 0}, "what": "one cell of amorphous Y₀.₈Zr₀.₂O₁.₆", "formula": "Y32Zr8O64", "method": "Quenched from the melt with the learned potential PET-MAD, which also gave the vibrations, and relaxed with its cell in r²SCAN (our DFT code). The gap with vibrations is from one snapshot, so its difference from the gap at rest is noisy. A gap is at Γ. It passes over one filled level for every 20 anions, and up to as many empty ones that are spread over fewer than ten atoms. The optical permittivity is from r²SCAN in VASP.", "check_against_measurements": {"summary": "This method failed its check, against internal photoemission from one group on 12 channels and photoemission from seven groups on silicon. Between channels, a change in the insulator's conduction edge over the channel's valence edge was 0.68 eV off (root mean square), where 0.5 was allowed and predicting no change gives 0.70. A change of insulator was 0.69 eV off for electrons, against 0.64, and 0.87 for holes, against 0.92. Without silica, both were about twice as far off as predicting no change. Against internal photoemission, the conduction edges of insulators other than silica lay 0.5 eV too low on silicon, on average, and 0.5 eV too high on germanium. Barriers for holes were 0.7 eV too high on average, and Al₂O₃'s and HfO₂'s on silicon 0.9 to 2.3 eV too high. Nine of the alloy channels weren't compared, SiGe among them. The channel's gap, which the barrier for electrons subtracts, is unchecked, as are the density, the permittivity and the bonds.", "properties": {}}, "caveats": ["By our own rule, a cell is partly crystallised if its cations' strongest Bragg peak is over half a perfect crystal's. Glassy ones have 0.15 to 0.4 of it, and some lie between.", "The hybrid's gaps of these glasses can miss those of real films by about 2 eV either way. Silica's is 9.9 eV against a measured 8.9 (Afanas'ev and Stesmans, 2000)."], "quench_ps": 14.1, "partly_crystallised": false, "density_g_cm3": 4.928, "optical_permittivity_zz": 3.832, "gap_ev": {"r2scan": 4.046, "hse06": 5.035, "dielectric_dependent_pbe0": 5.867, "dielectric_dependent_pbe0_with_vibrations": 5.492}, "cations": {"Y": {"anions_around": 6.062, "median_bond_angstrom": 2.272}, "Zr": {"anions_around": 6.0, "median_bond_angstrom": 2.106}}, "largest_force_left_ev_angstrom": 0.048, "structure_from_learned_potential": {"lattice_angstrom": [[11.618, 0.0, 0.0], [0.0, 11.618, 0.0], [0.0, 0.0, 11.618]], "sites_fractional": [["Y", 0.2073, 0.0087, 0.1363], ["O", 0.8926, 0.6373, 0.2901], ["O", 0.5521, 0.9951, 0.3896], ["Y", 0.718, 0.9348, 0.8613], ["Zr", 0.9936, 0.5524, 0.4046], ["O", 0.8332, 0.4503, 0.4386], ["O", 0.2577, 0.8425, 0.0772], ["Zr", 0.0748, 0.4001, 0.8946], ["O", 0.4514, 0.2937, 0.1339], ["O", 0.1187, 0.5602, 0.8385], ["O", 0.3221, 0.0343, 0.5653], ["Zr", 0.3276, 0.393, 0.7191], ["O", 0.4102, 0.5396, 0.4495], ["O", 0.3292, 0.7088, 0.9055], ["Y", 0.8576, 0.302, 0.31], ["Y", 0.4863, 0.1472, 0.6275], ["Zr", 0.1929, 0.9245, 0.6502], ["O", 0.7783, 0.8907, 0.0398], ["Y", 0.3912, 0.8797, 0.9482], ["Y", 0.2047, 0.7179, 0.2255], ["O", 0.3247, 0.0479, 0.2922], ["Y", 0.1473, 0.742, 0.9262], ["Y", 0.5109, 0.1435, 0.2767], ["O", 0.3634, 0.0605, 0.0084], ["O", 0.117, 0.0729, 0.7326], ["O", 0.6564, 0.2687, 0.3003], ["O", 0.4198, 0.4468, 0.8557], ["Y", 0.2403, 0.4515, 0.4509], ["O", 0.8167, 0.9893, 0.5152], ["O", 0.7562, 0.3097, 0.757], ["O", 0.5341, 0.7565, 0.5253], ["O", 0.0699, 0.6702, 0.0941], ["Y", 0.263, 0.1733, 0.4238], ["Y", 0.4691, 0.6215, 0.2752], ["O", 0.1552, 0.6006, 0.3723], ["Zr", 0.391, 0.665, 0.5724], ["O", 0.477, 0.356, 0.6368], ["O", 0.6716, 0.5183, 0.5868], ["Y", 0.6229, 0.4003, 0.1485], ["Y", 0.2807, 0.3891, 0.1486], ["O", 0.5988, 0.085, 0.1145], ["Y", 0.6941, 0.8813, 0.4061], ["Y", 0.7325, 0.6063, 0.3929], ["Y", 0.4815, 0.6151, 0.9135], ["Zr", 0.6501, 0.6767, 0.6574], ["O", 0.0823, 0.8995, 0.2455], ["Y", 0.6682, 0.7474, 0.1012], ["O", 0.4498, 0.224, 0.44], ["O", 0.3618, 0.7683, 0.315], ["Y", 0.2575, 0.1233, 0.8581], ["Y", 0.3899, 0.9109, 0.4235], ["Y", 0.8174, 0.2945, 0.9368], ["Y", 0.5725, 0.3634, 0.4608], ["O", 0.9145, 0.4619, 0.9446], ["O", 0.9062, 0.1335, 0.2594], ["O", 0.8265, 0.6588, 0.0591], ["O", 0.6297, 0.3292, 0.9621], ["O", 0.8101, 0.372, 0.1372], ["O", 0.6326, 0.7373, 0.2862], ["O", 0.9879, 0.6774, 0.5372], ["O", 0.2612, 0.5425, 0.6375], ["O", 0.918, 0.5561, 0.7219], ["O", 0.6535, 0.2144, 0.5588], ["O", 0.0881, 0.776, 0.7309], ["O", 0.1176, 0.4031, 0.0554], ["O", 0.8953, 0.232, 0.5813], ["O", 0.3171, 0.563, 0.1824], ["Y", 0.9527, 0.5143, 0.1285], ["O", 0.0558, 0.9224, 0.5442], ["O", 0.9817, 0.2633, 0.8316], ["Zr", 0.0787, 0.604, 0.6669], ["Zr", 0.7751, 0.1158, 0.633], ["O", 0.8631, 0.9952, 0.7491], ["O", 0.7645, 0.7721, 0.7625], ["O", 0.2499, 0.3008, 0.5762], ["O", 0.4846, 0.6472, 0.7142], ["O", 0.5681, 0.8075, 0.9443], ["O", 0.2816, 0.9353, 0.8071], ["O", 0.8234, 0.1094, 0.9678], ["O", 0.2543, 0.3279, 0.3155], ["O", 0.2022, 0.3099, 0.8044], ["O", 0.0852, 0.1463, 0.4587], ["Y", 0.847, 0.4122, 0.6224], ["Y", 0.7793, 0.0517, 0.144], ["O", 0.7589, 0.7441, 0.5281], ["O", 0.559, 0.5852, 0.0923], ["O", 0.6625, 0.5675, 0.8238], ["O", 0.4266, 0.2032, 0.8032], ["Y", 0.5951, 0.3939, 0.781], ["O", 0.629, 0.0488, 0.729], ["Y", 0.505, 0.1863, 0.9872], ["Y", 0.9087, 0.8374, 0.6246], ["Y", 0.8307, 0.6195, 0.8748], ["Y", 0.9411, 0.8125, 0.1328], ["O", 0.8255, 0.9091, 0.2725], ["O", 0.0189, 0.8814, 0.9725], ["O", 0.1322, 0.1135, 0.9982], ["O", 0.6043, 0.4931, 0.3191], ["Y", 0.9799, 0.0056, 0.3815], ["O", 0.0522, 0.4513, 0.557], ["O", 0.0054, 0.4227, 0.2859], ["Y", 0.0762, 0.2284, 0.6311], ["Y", 0.9897, 0.0523, 0.8894], ["O", 0.2883, 0.7999, 0.5618]]}, "structure_after_r2scan": {"lattice_angstrom": [[11.922, -0.046, -0.195], [-0.046, 11.493, 0.193], [-0.195, 0.193, 11.316]], "sites_fractional": [["Y", 0.2079, 0.0084, 0.141], ["O", 0.9005, 0.6376, 0.2881], ["O", 0.551, 0.9983, 0.3921], ["Y", 0.7134, 0.9341, 0.8543], ["Zr", 0.9956, 0.5464, 0.4118], ["O", 0.8387, 0.4575, 0.4478], ["O", 0.2624, 0.8406, 0.0898], ["Zr", 0.0719, 0.4088, 0.8852], ["O", 0.4531, 0.3001, 0.1289], ["O", 0.1332, 0.5671, 0.8417], ["O", 0.3231, 0.0307, 0.5698], ["Zr", 0.3332, 0.3808, 0.7227], ["O", 0.4191, 0.5265, 0.4458], ["O", 0.3338, 0.71, 0.9167], ["Y", 0.852, 0.2981, 0.3278], ["Y", 0.4856, 0.1481, 0.6251], ["Zr", 0.188, 0.9207, 0.6532], ["O", 0.7771, 0.8895, 0.0364], ["Y", 0.3922, 0.8829, 0.9588], ["Y", 0.2051, 0.7167, 0.2394], ["O", 0.326, 0.0412, 0.2961], ["Y", 0.1532, 0.7454, 0.932], ["Y", 0.5071, 0.1471, 0.2729], ["O", 0.3597, 0.0658, 0.0145], ["O", 0.1109, 0.0744, 0.7293], ["O", 0.6512, 0.2716, 0.3001], ["O", 0.4289, 0.4355, 0.862], ["Y", 0.249, 0.4455, 0.4389], ["O", 0.8148, 0.9908, 0.5115], ["O", 0.7486, 0.3053, 0.7502], ["O", 0.5311, 0.7694, 0.5359], ["O", 0.0734, 0.6674, 0.1029], ["Y", 0.2615, 0.1674, 0.4223], ["Y", 0.4726, 0.6216, 0.273], ["O", 0.1554, 0.6, 0.3883], ["Zr", 0.388, 0.6606, 0.5591], ["O", 0.48, 0.3519, 0.637], ["O", 0.6755, 0.5184, 0.5932], ["Y", 0.6275, 0.4014, 0.1457], ["Y", 0.2839, 0.3925, 0.135], ["O", 0.5973, 0.0895, 0.1079], ["Y", 0.692, 0.8865, 0.402], ["Y", 0.7428, 0.6097, 0.3885], ["Y", 0.4796, 0.6159, 0.9058], ["Zr", 0.6472, 0.6787, 0.6549], ["O", 0.0816, 0.9004, 0.2459], ["Y", 0.6701, 0.7422, 0.0928], ["O", 0.4438, 0.2275, 0.4343], ["O", 0.3619, 0.7487, 0.354], ["Y", 0.2479, 0.1219, 0.8589], ["Y", 0.3966, 0.9109, 0.4372], ["Y", 0.8174, 0.2972, 0.9351], ["Y", 0.5681, 0.3678, 0.4588], ["O", 0.9158, 0.4622, 0.9452], ["O", 0.8918, 0.1351, 0.2614], ["O", 0.8271, 0.6547, 0.0613], ["O", 0.6363, 0.3285, 0.9579], ["O", 0.81, 0.3744, 0.1438], ["O", 0.6297, 0.7432, 0.28], ["O", 0.9867, 0.6785, 0.5364], ["O", 0.2679, 0.537, 0.6327], ["O", 0.9356, 0.562, 0.7301], ["O", 0.6481, 0.2113, 0.5481], ["O", 0.0884, 0.7796, 0.7337], ["O", 0.1149, 0.3999, 0.0532], ["O", 0.8884, 0.2348, 0.5587], ["O", 0.3122, 0.5623, 0.1951], ["Y", 0.9573, 0.506, 0.1318], ["O", 0.0524, 0.9212, 0.5429], ["O", 0.9729, 0.2903, 0.796], ["Zr", 0.0914, 0.6099, 0.6646], ["Zr", 0.7715, 0.1214, 0.6252], ["O", 0.8578, 0.9986, 0.7463], ["O", 0.7645, 0.7771, 0.7572], ["O", 0.2508, 0.2953, 0.5743], ["O", 0.487, 0.6227, 0.7039], ["O", 0.5647, 0.811, 0.9363], ["O", 0.265, 0.9289, 0.8229], ["O", 0.8365, 0.1136, 0.9689], ["O", 0.2524, 0.3212, 0.3015], ["O", 0.202, 0.3138, 0.8134], ["O", 0.0852, 0.1483, 0.4492], ["Y", 0.8598, 0.4109, 0.6376], ["Y", 0.7747, 0.0517, 0.1396], ["O", 0.7562, 0.7444, 0.5234], ["O", 0.5534, 0.5858, 0.0892], ["O", 0.67, 0.5787, 0.8306], ["O", 0.4092, 0.1992, 0.7956], ["Y", 0.6018, 0.4106, 0.7715], ["O", 0.6263, 0.0535, 0.7282], ["Y", 0.4985, 0.1978, 0.9789], ["Y", 0.9059, 0.8376, 0.623], ["Y", 0.8404, 0.6288, 0.8741], ["Y", 0.9395, 0.8049, 0.1388], ["O", 0.8285, 0.9045, 0.2727], ["O", 0.0115, 0.8696, 0.9674], ["O", 0.1254, 0.1095, 0.9975], ["O", 0.6111, 0.4996, 0.317], ["Y", 0.9777, 0.0052, 0.3774], ["O", 0.0539, 0.4462, 0.5702], ["O", 0.0049, 0.4139, 0.2994], ["Y", 0.0717, 0.2353, 0.6192], ["Y", 0.9869, 0.0418, 0.8868], ["O", 0.2849, 0.7949, 0.5774]]}, "run_times": ["r²SCAN and HSE06 on the channel's crystal in our DFT code (8 atoms): 64 s on 16 vCPUs (AMD EPYC).", "melt, quench and vibrations of the glass with PET-MAD, 6 runs (104 atoms): 812 to 2,100 s each on 4 vCPUs (AMD EPYC, Intel Xeon).", "r²SCAN relaxation of the glass in our DFT code, 6 runs (104 atoms): 89 to 534 s each on 16 vCPUs (AMD EPYC).", "levels of the glass in our DFT code, once with HSE06 and twice with dielectric-dependent PBE0, 6 runs (104 atoms): 220 to 393 s each on 16 vCPUs (AMD EPYC).", "melt and quench of the insulator on the channel with PET-MAD, 10 runs (243 atoms): 557 to 1,540 s each on 16 vCPUs (AMD EPYC, Intel Xeon).", "r²SCAN relaxation of the stack in our DFT code, 10 runs (243 atoms): 307 to 1,612 s each on 16 vCPUs (AMD EPYC, Intel Xeon)."]}